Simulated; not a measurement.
{"formula": "YWN3", "space_group": "P2_1/m", "property": "point defect", "of": {"defect": "Zr on Y's site"}, "method": {"name": "r²SCAN supercell at one k-point, searched from several starting structures in PBEsol, corrected for its size, and set against HSE06's band edges", "program": "VASP 6.6.1, with our DFT code for the band edges and the permittivity, and pydefect 0.10.1 for the correction"}, "notes": ["Charges from +1 to −1 were calculated, in a supercell of 80 atoms whose images lie 10.9 Å apart. There, at one mean-value k-point, away from Γ, VASP relaxed ten defect structures with PBEsol, and then, with r²SCAN, the best at each charge that the defect held. A relaxation stops, often at its first step in the second functional, once it is predicted to gain under 4 meV more in the first or 8 meV in the second, and that gain is counted. One that runs out of steps may have up to 50 meV left. The size correction (after Kumagai and Oba) uses a static permittivity of 13 to 24 by axis.", "Only the nearest neighbours are listed, so longer bonds may be left out.", "The remaining notes are on the crystal's structure and ground state.", "The gap in r²SCAN is typically 20 to 30% too narrow, by our tests."], "caution": "Some of these results are doubtful; see the notes after them.", "values": {"host_band_gap_eV": 2.39, "stable_charges": [1, 0], "transition_levels": [{"charges": "+1/0", "above_valence_band_eV": 2.36, "below_conduction_band_eV": 0.02, "kind": "shallow donor"}], "formation_energy_with_fermi_level_at_valence_band_top_eV": {"+1": -0.81, "0": 1.55}, "formation_energy_with_fermi_level_in_mid_gap_eV": 0.39, "growth_for_these_energies": {"chemical_potentials_from_elements_at_0_K_eV": {"Zr": -3.11, "Y": -2.91}, "in_equilibrium_with": ["elemental W", "solid YN from the Materials Project", "solid Y₅ZrN₆ from Alexandria"]}}, "structure": {"cell": {"a": 5.714, "b": 3.633, "c": 7.924, "beta": 108.28}, "sites": [["Y", "2e", 0.2015, 0.25, 0.3998], ["W", "2e", 0.3847, 0.25, 0.8197], ["N", "2e", 0.0728, 0.25, 0.6539], ["N", "2e", 0.5612, 0.25, 0.6637], ["N", "2e", 0.6324, 0.25, 0.0904]], "relaxed_in": "r²SCAN", "starting_structure": "a calculated one from the Materials Project"}, "ground_state": {"method": "r²SCAN", "program": "our DFT code", "energy_above_hull_meV_per_atom": 36, "magnetic_order": "none"}, "notes_on_the_results": {"notes": ["Aligned by the mean electrostatic potential, HSE06's valence-band top lies 0.42 eV below r²SCAN's, and its conduction-band bottom 0.27 eV above r²SCAN's, whose gap is 1.70 eV with the supercell's settings. These values leave out spin–orbit coupling, which hardly changes the ground state's gap. Unless it is said below, a deep level stays put while those edges move, so its depth changes by that edge's shift.", "The level (+1/0) is shallow: no deeper state of its electron was found by a search that began in PBEsol, and a hydrogen-like model with a calculated band mass of 0.62 free-electron masses binds it by roughly 0.025 eV.", "At a charge of +1, it has 6 N at 2.19 to 2.30 Å, where Y had 6 N at 2.35 to 2.43 Å.", "By these energies the crystal can't form from N₂ at 1000 K and 1 bar (−1.03 eV for N), so the growth that needs the least of that gas is taken, whether or not it is the best.", "Where Zr has a partly filled d or f shell, its levels are less sure, since r²SCAN misplaces such a shell. At a charge of −1 the extra electrons spread widely from each of the search's usual starting structures that settled in PBEsol, whose conduction band lies too low. So four distorted starting structures were relaxed again at a k-point where that band lies 0.18 eV higher. None gave a settled structure with those electrons localised in the gap. A DX centre isn't ruled out.", "With the Fermi level less than 0.81 eV above the valence-band top its energy is below zero, so it would form until it had pushed the Fermi level back.", "The remaining notes are on the crystal's structure and ground state.", "The crystal lies 36 meV per atom above another structure of this formula, one from our own calculations in space group Pnma."], "on_the_method": {"known_error": "Twenty donors' levels were 0.15 eV from measured ones on average, but the seven deeper than 0.1 eV were 0.4 off and the worst 1.4; formation energies were 0.5 eV off for Schottky and Frenkel pairs, nearly all in halides, and a like calculation of neutral oxygen vacancies was 0.8 eV off."}}, "run_times": {"this_property": ["Our DFT code, r²SCAN single point (10 atoms, 60 k-points): 7 s on 4 vCPUs (AMD EPYC).", "Our DFT code, HSE06 single point with band energies (10 atoms, 60 k-points, bands at 1 k-point): 62 s on 16 vCPUs (AMD EPYC).", "Our DFT code, r²SCAN single point with band energies (10 atoms, 120 k-points, bands at 4 k-points): 9 s on 4 vCPUs (AMD EPYC).", "Our DFT code, r²SCAN DFPT Γ-point phonons, permittivity and Born charges with their ground state (10 atoms, 96 k-points, further k-points of its own for the field's response): 36 s on 16 vCPUs (AMD EPYC).", "pydefect, finite-size charge corrections, 13 runs: 2 to 5 s each on 4 vCPUs, summing to 44 s.", "Its runs, timed or not, include those on the perfect crystal, and any on an element, but not those behind its hull of competing phases."]}}